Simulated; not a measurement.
{"formula": "Pd5Au5Al2", "space_group": "C2/m", "property": "relaxed structure and formation energy", "method": {"name": "r²SCAN", "program": "dft", "known_error": "On alloys and other crystals with few anions or none in our tests, it missed measured formation enthalpies by 0.05 eV per atom and volumes by 1.5% on average. Its competing phases and elements may have used any of our builds. Put on one zero, their energies agreed within 0.13 meV per atom in nine of ten, but about one magnetic run in fifty ended in another state."}, "notes": ["A learned potential took the relaxation's first steps, and DFT finished it. No distortion of lower symmetry was looked for, except any that an order of spins or orbitals brings, so the crystal may be unstable against one.", "The values with spin–orbit coupling rest on a further run, with no atom moved. All the others leave it out.", "The hull is built from a list of measured and predicted phases of these elements, in the same method. Most of those were relaxed by a learned potential and then loosely by DFT, which in a few left the potential's cell as it was.", "In our tests the cohesive energies of 22 transition metals missed by 0.4 eV per atom on average, and a compound carries its elements' errors in proportion.", "The states at the Fermi level are averaged over about 0.1 eV.", "A label such as Pd1 counts that element's sites, in the structure's order.", "The formation energy is relative to fcc Pd (ferromagnetic in r²SCAN, unlike the real metal; the moments lower that metal by about 10 meV per Pd atom), fcc Au and fcc Al.", "Our list of phases has no other structure of this formula, so none was compared."], "values": {"formation_energy_eV_per_atom": -0.383, "energy_above_hull_meV_per_atom": 70, "cohesive_energy_eV_per_atom": 4.12, "band_gap_eV": 0.0, "states_at_fermi_level_per_eV_per_atom": 0.33, "unenhanced_sommerfeld_coefficient_mJ_per_K2_per_mol_of_atoms": 0.77, "density_g_per_cm3": 13.8, "volume_Å3_per_atom": 15.76, "magnetic_order": "none", "formation_energy_with_spin_orbit_eV_per_atom": -0.391, "band_gap_with_spin_orbit_eV": 0.0, "states_at_fermi_level_with_spin_orbit_per_eV_per_atom": 0.34, "dimensions_of_bonding": 3, "is_polar": false, "nearest_neighbours_Å": {"Pd–Al": 2.61, "Pd–Au": 2.73, "Au–Al": 2.74, "Pd–Pd": 2.83}, "neighbours": {"Pd1": "4 Pd (2 at 2.83 and 2 at 2.89 Å) and 8 Au (4 at 2.84 and 4 at 2.90 Å) [cuboctahedron]", "Pd2": "2 Al at 2.61 and 2.67 Å, 7 Au at 2.73 to 2.94 Å and 3 Pd (1 at 2.83 and 2 at 2.96 Å) [cuboctahedron]", "Pd3": "3 Al (2 at 2.63 and 1 at 2.66 Å), 6 Au at 2.73 to 2.98 Å and 3 Pd (1 at 2.89 and 2 at 2.96 Å) [cuboctahedron]", "Au1": "6 Pd at 2.73 Å, 2 Au at 2.76 Å and 4 Al at 2.79 Å [cuboctahedron]", "Au2": "8 Pd at 2.81 to 2.98 Å and 4 Au (1 at 2.82, 2 at 2.86 and 1 at 2.90 Å) [cuboctahedron]", "Au3": "3 Al (2 at 2.74 and 1 at 2.79 Å), 3 Au (1 at 2.76, 1 at 2.82 and 1 at 2.90 Å) and 6 Pd (2 at 2.78, 2 at 2.84 and 2 at 2.94 Å) [cuboctahedron]", "Al": "5 Pd at 2.61 to 2.67 Å, 5 Au (2 at 2.74 and 3 at 2.79 Å) and 2 Al at 3.08 Å [cuboctahedron]"}, "lowest_mixture_of_other_formulas": [{"formula": "Pd2AuAl", "space_group": "P4/mmm", "share_of_atoms": 0.667, "formation_energy_eV_per_atom": -0.635, "structure_is_from": "Alexandria"}, {"formula": "PdAu3", "space_group": "I4/mmm", "share_of_atoms": 0.333, "formation_energy_eV_per_atom": -0.092, "structure_is_from": "the Materials Project"}], "energy_above_that_mixture_meV_per_atom": 70}, "structure": {"cell": {"a": 12.287, "b": 4.067, "c": 8.572, "beta": 118.02}, "sites": [["Pd", "2a", 0, 0, 0], ["Pd", "4i", 0.0813, 0, 0.741], ["Pd", "4i", 0.2514, 0, 0.2802], ["Au", "2d", 0, 0.5, 0.5], ["Au", "4i", 0.3326, 0, 0.0028], ["Au", "4i", 0.4083, 0, 0.739], ["Al", "4i", 0.1563, 0, 0.5017]], "relaxed_in": "r²SCAN", "before_relaxation": {"source": "a calculated one from the Alexandria database", "space_group": "C2/m", "cell": {"a": 12.48, "b": 4.096, "c": 8.671, "beta": 118.54}, "sites": [["Pd", "2a", 0, 0, 0], ["Pd", "4i", 0.0815, 0, 0.7417], ["Pd", "4i", 0.2511, 0, 0.2815], ["Au", "2d", 0, 0.5, 0.5], ["Au", "4i", 0.3324, 0, 0.0016], ["Au", "4i", 0.4085, 0, 0.738], ["Al", "4i", 0.1558, 0, 0.5027]]}}, "notes_on_the_results": {"notes": ["No lower state came from starting with parallel spins."]}, "run_times": {"relaxation_and_ground_state": ["The learned potential PET-MAD, first guess at the structure, which DFT may not use (12 atoms): 11 s on 4 vCPUs (Intel Xeon).", "r²SCAN single point, 2 runs (12 atoms): 22 s (54 k-points, spin-polarised) and 22 s (200 k-points, light settings) on 4 vCPUs (Intel Xeon).", "r²SCAN single point, 3 runs (12 atoms): from 8 s (200 k-points, spin-polarised, light settings) to 23 s (480 k-points) on 16 vCPUs, summing to 48 s.", "r²SCAN relaxation (12 atoms, 216 k-points, 5 steps): 27 s on 16 vCPUs (Intel Xeon).", "r²SCAN single point with band energies (12 atoms, 240 k-points, bands at 314 k-points): 36 s on 16 vCPUs (Intel Xeon).", "r²SCAN single point with density of states (12 atoms, 108 k-points, 864-point k-mesh for the density of states): 12 s on 16 vCPUs (Intel Xeon).", "r²SCAN+SOC single point with density of states (12 atoms, 108 k-points, 864-point k-mesh for the density of states): 49 s on 16 vCPUs (AMD EPYC).", "Together these used 50 vCPU-minutes."]}}